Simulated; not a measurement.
{"formula": "K2NiAs2", "space_group": "Cmcm", "property": "large polarons", "method": {"name": "r²SCAN+rVV10, by Fröhlich's model and Feynman's solution of it, from the band masses, the Born charges and the vibrations at Γ, with the response to a field in r²SCAN", "program": "dft", "known_error": "In our tests on six simple semiconductors and halides, the electrons' coupling lay within 20% of the value that follows from measurements in five (listed by Devreese, arXiv:cond-mat/0004497) and was half of it in CuCl (whose measured phonon we took from memory), and holes, edges of d or f bands and compounds of Pb, Bi or Po weren't tested."}, "notes": ["Spin–orbit coupling is left out. Where an edge is made of the levels of As, other than s levels, it can change that carrier's mass severalfold, and the other values change with the mass.", "Masses are in electron masses, at the polar phonons' energy from each band edge, and α is the Fröhlich coupling. The model leaves out short-range forces, which can trap a carrier whatever its α.", "Here k is in the reciprocal vectors of the cell that is given."], "caution": "Some of these results are doubtful; see the notes after them.", "structure": {"cell": {"a": 6.54, "b": 13.788, "c": 5.689}, "sites": [["K", "4c", 0, 0.2073, 0.25], ["K", "4c", 0, 0.5914, 0.25], ["Ni", "4a", 0, 0, 0], ["As", "8g", 0.185, 0.8978, 0.25]], "relaxed_in": "r²SCAN+rVV10", "starting_structure": "a measured one from the Crystallography Open Database"}, "values": {"electron_frohlich_coupling": 0.812, "electron_polaron_binding_meV": 15, "electron_polaron_mass_m_e": 0.39, "hole_frohlich_coupling": null, "hole_polaron_binding_meV": null, "hole_polaron_mass_m_e": null, "mean_longitudinal_polar_phonon_meV": 18}, "ground_state": {"method": "r²SCAN+rVV10", "program": "dft", "energy_above_hull_meV_per_atom": 0, "magnetic_order": "none"}, "notes_on_the_results": {"notes": ["ε∞ is 8.24 and ε₀ is 12.3, and 1/ε∞ − 1/ε₀, as a mean over directions, is 0.0412. The longitudinal polar modes that screen most lie between 13 and 24 meV.", "Electrons, at a point near k = (0.49, 0, 0): the conductivity mass is 0.30, and α uses ⟨√m⟩² = 0.51. Summed over the polar modes, α is 0.81, and with a mean phonon of 18 meV the length √(ħ/2mω) is 20.5 Å. The polaron is bound by 14.6 meV, and its mass is 0.39. With the band's anisotropy, the coupling is taken to add to the polaron's mass as α = 1.42 would in a round band. By direction and band, the masses run from about 0.11 to 4.8 or more, so one mass stands for them only roughly. Another valley at a point near k = (0.53, 0, 0.32), 0.12 eV further from the gap, is left out.", "Holes, at the zone-boundary point k = (0, 1, 0): their bands are flat in some direction, so they have no mass, and the model doesn't apply.", "With so narrow a calculated gap, ε∞ and a light band's mass can be far off, and the polarons' values with them.", "The remaining notes are on the crystal's structure and ground state.", "In r²SCAN+rVV10, a gap as narrow as this crystal's is often half the real one, or less."]}, "run_times": {"this_property": ["r²SCAN+rVV10 finite-difference Γ-point phonons with their ground state (10 atoms, 160 k-points): 54 s on 16 vCPUs (AMD EPYC).", "r²SCAN DFPT permittivity and Born charges with their ground state (10 atoms, 160 k-points, further k-points of its own for the field's response): 71 s on 16 vCPUs (AMD EPYC).", "r²SCAN+rVV10 single point with band energies, 2 runs (10 atoms, 96 k-points): 5 s (bands at 56 k-points) and 7 s (bands at 98 k-points) on 16 vCPUs (AMD EPYC).", "r²SCAN+rVV10 single point with band energies, 3 runs (10 atoms, 96 k-points): from 20 s (bands at 10 k-points) to 31 s (bands at 15 k-points) on 4 vCPUs (Intel Xeon), summing to 72 s.", "Together these used 41 vCPU-minutes."]}}